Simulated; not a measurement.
{"formula": "Mg17Zn11Al", "space_group": "Cm", "property": "relaxed structure and formation energy", "method": {"name": "r²SCAN", "program": "dft", "known_error": "On alloys and other crystals with few anions or none in our tests, it missed measured formation enthalpies by 0.05 eV per atom and volumes by 1.5% on average. Its competing phases and elements may have used any of our builds. Put on one zero, their energies agreed within 0.13 meV per atom in nine of ten, but about one magnetic run in fifty ended in another state."}, "notes": ["The hull is built from a list of measured and predicted phases of these elements, in the same method. Most of those were relaxed by a learned potential and then loosely by DFT, which in a few left the potential's cell as it was.", "The states at the Fermi level are averaged over about 0.1 eV.", "A label such as Mg1 counts that element's sites, in the structure's order.", "The formation energy is relative to hcp Mg, hcp Zn and fcc Al.", "Our list of phases has no other structure of this formula, so none was compared."], "values": {"formation_energy_eV_per_atom": -0.066, "energy_above_hull_meV_per_atom": 31, "cohesive_energy_eV_per_atom": 1.75, "band_gap_eV": 0.0, "states_at_fermi_level_per_eV_per_atom": 0.37, "unenhanced_sommerfeld_coefficient_mJ_per_K2_per_mol_of_atoms": 0.86, "density_g_per_cm3": 3.63, "volume_Å3_per_atom": 18.29, "magnetic_order": "none", "dimensions_of_bonding": 3, "is_polar": true, "nearest_neighbours_Å": {"Zn–Zn": 2.58, "Zn–Al": 2.62, "Mg–Zn": 2.78, "Mg–Al": 2.84, "Mg–Mg": 2.95}, "neighbours": {"Mg1, Mg9 and Mg11": "5 Zn at 2.78 to 3.10 Å and 8 Mg (7 at 2.95 to 3.07 and 1 at 3.44 Å)", "Mg2": "7 Mg (4 at 2.95 to 3.02 and 3 at 3.44 Å) and 9 Zn (6 at 2.98 to 3.01 and 3 at 3.47 to 3.48 Å)", "Mg3": "1 Al at 2.84 Å, 4 Zn (2 at 2.88 and 2 at 3.05 Å) and 8 Mg at 2.95 to 3.42 Å", "Mg4": "4 Mg (1 at 3.02, 1 at 3.04 and 2 at 3.05 Å), 11 Zn at 3.06 to 3.15 Å and 1 Al at 3.13 Å", "Mg5": "7 Mg (4 at 2.96 to 3.04 and 3 at 3.42 to 3.44 Å), 8 Zn (6 at 2.98 to 3.02 and 2 at 3.44 Å) and 1 Al at 3.41 Å", "Mg6": "8 Zn (5 at 2.95 to 3.01 and 3 at 3.46 to 3.52 Å), 7 Mg at 2.95 to 3.51 Å and 1 Al at 3.03 Å", "Mg7": "4 Zn at 2.80 to 3.04 Å, 1 Al at 2.94 Å and 8 Mg (7 at 2.96 to 3.09 and 1 at 3.51 Å)", "Mg8": "5 Zn at 2.81 to 3.09 Å and 8 Mg at 2.97 to 3.39 Å", "Mg10": "4 Zn (1 at 2.81, 2 at 2.88 and 1 at 3.13 Å), 8 Mg at 2.98 to 3.40 Å and 1 Al at 3.11 Å", "Zn1": "1 Al at 2.62 Å, 2 Zn at 2.67 Å and 9 Mg at 2.81 to 3.47 Å [distorted icosahedron]", "Zn2": "3 Zn (1 at 2.59, 1 at 2.66 and 1 at 2.68 Å) and 9 Mg at 2.81 to 3.46 Å [distorted icosahedron]", "Zn3": "2 Zn at 2.58 and 2.71 Å, 1 Al at 2.66 Å and 9 Mg at 2.78 to 3.44 Å [distorted icosahedron]", "Zn4, Zn5 and Zn6": "3 Zn at 2.58 to 2.69 Å and 9 Mg (8 at 2.80 to 3.10 and 1 at 3.48 to 3.52 Å) [distorted icosahedron]", "Al": "3 Zn (1 at 2.62 and 2 at 2.66 Å) and 9 Mg at 2.84 to 3.41 Å [distorted icosahedron]"}, "lowest_mixture_of_other_formulas": [{"formula": "MgZn2", "space_group": "P6_3/mmc", "share_of_atoms": 0.466, "formation_energy_eV_per_atom": -0.165, "structure_is_from": "the Materials Project"}, {"formula": "Mg", "share_of_atoms": 0.328}, {"formula": "Mg3Zn2Al", "space_group": "Fd-3m", "share_of_atoms": 0.207, "formation_energy_eV_per_atom": -0.094, "structure_is_by_analogy": true}], "energy_above_that_mixture_meV_per_atom": 31}, "structure": {"cell": {"a": 10.171, "b": 14.483, "c": 8.845, "beta": 125.51}, "sites": [["Mg", "2a", 0, 0, 0], ["Mg", "2a", 0.0223, 0, 0.6263], ["Mg", "2a", 0.2796, 0, 0.568], ["Mg", "2a", 0.6807, 0, 0.2778], ["Mg", "2a", 0.6792, 0, 0.9331], ["Mg", "4b", 0.009, 0.3276, 0.2797], ["Mg", "4b", 0.0207, 0.3392, 0.6832], ["Mg", "4b", 0.1272, 0.1572, 0.8877], ["Mg", "4b", 0.1923, 0.1984, 0.598], ["Mg", "4b", 0.2212, 0.1449, 0.2844], ["Mg", "4b", 0.3797, 0.3014, 0.9651], ["Zn", "2a", 0.3177, 0, 0.1015], ["Zn", "4b", 0.1783, 0.3166, 0.0957], ["Zn", "4b", 0.2746, 0.4063, 0.6502], ["Zn", "4b", 0.3616, 0.3184, 0.4682], ["Zn", "4b", 0.4085, 0.0924, 0.9154], ["Zn", "4b", 0.4545, 0.4108, 0.2807], ["Al", "2a", 0.498, 0, 0.4657]], "relaxed_in": "r²SCAN", "before_relaxation": {"source": "a calculated one from the Alexandria database", "space_group": "Cm", "cell": {"a": 10.225, "b": 14.042, "c": 9.072, "beta": 122.49}, "sites": [["Mg", "2a", 0, 0, 0], ["Mg", "2a", 0.0029, 0, 0.6036], ["Mg", "2a", 0.2971, 0, 0.5987], ["Mg", "2a", 0.6806, 0, 0.282], ["Mg", "2a", 0.6895, 0, 0.9505], ["Mg", "4b", 0.0093, 0.319, 0.2883], ["Mg", "4b", 0.0252, 0.3373, 0.6937], ["Mg", "4b", 0.1446, 0.1485, 0.9016], ["Mg", "4b", 0.1949, 0.1962, 0.6066], ["Mg", "4b", 0.225, 0.1351, 0.294], ["Mg", "4b", 0.3857, 0.3, 0.9676], ["Zn", "2a", 0.339, 0, 0.1282], ["Zn", "4b", 0.1866, 0.3114, 0.11], ["Zn", "4b", 0.2785, 0.4042, 0.6592], ["Zn", "4b", 0.3574, 0.3137, 0.4646], ["Zn", "4b", 0.4253, 0.0956, 0.9306], ["Zn", "4b", 0.4552, 0.407, 0.2838], ["Al", "2a", 0.5053, 0, 0.4693]]}}, "notes_on_the_results": {"notes": ["DFT reaches this structure both by itself and after a learned potential has taken the relaxation's first steps. No distortion of lower symmetry was looked for, except any that an order of spins or orbitals brings, so the crystal may be unstable against one.", "No lower state came from starting with parallel spins."]}, "run_times": {"relaxation_and_ground_state": ["The learned potential PET-MAD, first guess at the structure, which DFT may not use (29 atoms): 13 s on 4 vCPUs (AMD EPYC).", "r²SCAN single point, 6 runs (29 atoms): from 16 s (3×3×3 k-mesh, spin-polarised) to 92 s (4×4×4 k-mesh, spin-polarised, light settings) on 16 vCPUs, summing to 5.0 min.", "r²SCAN relaxation, 4 runs (29 atoms): from 24 s (3×3×3 k-mesh, 5 steps) to 2.6 min (72 k-points, 8 steps) on 16 vCPUs (Intel Xeon), summing to 5.5 min.", "r²SCAN single point with band energies (29 atoms, 90 k-points, bands at 156 k-points): 2.4 min on 16 vCPUs (Intel Xeon).", "Together these used 3.5 vCPU-hours."]}}